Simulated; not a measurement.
{"formula": "Li2BeI4", "space_group": "I-42m", "property": "band gap under pressure", "method": {"name": "r²SCAN+rVV10, from cells of slightly less and more volume with the shape and atoms relaxed, at 0 K", "program": "dft", "known_error": "In our tests of r²SCAN on nine mostly stiff crystals without moments, the gap's dE/d ln V was on average 1.0 eV from the measured one and its dE/dP 7 meV per GPa, though a soft crystal's error per GPa can be many times that."}, "notes": ["The slopes leave out spin–orbit coupling, which can change them.", "The remaining notes are on the crystal's structure and ground state.", "The gap of a halide in r²SCAN+rVV10 is typically 25 to 35% too narrow, by our tests.", "With spin–orbit coupling a gap in r²SCAN+rVV10 is usually too narrow, so it needn't be nearer the real one than the gap without."], "values": {"gap_slope_with_pressure_meV_per_GPa": -127, "gap_slope_with_log_volume_eV": 1.67, "least_direct_gap_slope_with_log_volume_eV": 1.84, "hydrostatic_bulk_modulus_GPa": 13.1}, "structure": {"cell": {"a": 6.329, "c": 11.492}, "sites": [["Li", "4d", 0, 0.5, 0.25], ["Be", "2a", 0, 0, 0], ["I", "8i", 0.2282, 0.2282, 0.1141]], "relaxed_in": "r²SCAN+rVV10", "starting_structure": "a calculated one, made by putting other elements into a structure from the Materials Project or the Crystallography Open Database and relaxing it with the learned potential PET-OMat"}, "ground_state": {"method": "r²SCAN+rVV10", "program": "dft", "energy_above_hull_meV_per_atom": 12, "band_gap_eV": 4.75, "band_gap_with_spin_orbit_eV": 4.42, "magnetic_order": "none"}, "notes_on_the_results": {"notes": ["With 2% less and more volume (steps of 0.02 in ln V), and the shape and atoms relaxed, the pressure changes by +0.28 and −0.25 GPa, which is a bulk modulus of 13.1 GPa. Each 1% of volume changes a by 0.53% and c by −0.06%.", "The r²SCAN+rVV10 gap changes by −33 meV when squeezed and by +34 meV when stretched, so dE/d ln V is 1.67 eV and dE/dP is −127.3 meV per GPa.", "The least direct gap changes by −36 meV when squeezed and by +38 meV when stretched, so its dE/d ln V is 1.84 eV and its dE/dP is −140.1 meV per GPa."]}, "run_times": {"this_property": ["r²SCAN+rVV10 relaxation in a fixed cell, 5 runs (7 atoms, 200 k-points): from 4 s (1 step) to 7 s (3 steps) on 16 vCPUs (AMD EPYC), summing to 27 s.", "r²SCAN+rVV10 single point with band energies, 3 runs (7 atoms, 36 k-points, bands at 32 k-points): 4 to 5 s each on 4 vCPUs (AMD EPYC), summing to 14 s.", "Together these used 8.1 vCPU-minutes."]}}